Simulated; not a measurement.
{"formula": "Ag2SO4", "space_group": "Fddd", "property": "the cohesive energy", "method": {"name": "diffusion Monte Carlo on cohesion, starting from the crystal as relaxed in r²SCAN", "program": "QMCPACK 4.4.0; Quantum ESPRESSO 7.5", "as_run": ["QMCPACK calculated the energy by diffusion Monte Carlo, with the nodes of LDA's orbitals, for the structure that r²SCAN relaxed, and moved no atom."], "by_quantity": ["cohesive energy: diffusion Monte Carlo"], "in_general": "Fixed-node diffusion Monte Carlo on LDA's orbitals with ccECP pseudopotentials, extrapolated from two supercells and two time steps, without vibrations or spin–orbit coupling. In our tests this set-up missed twelve simple crystals' measurements without zero-point energy (Goldzak et al., 2022) by 0.05 eV per atom on average and 0.12 at most. r²SCAN's average was 0.06. This set-up missed some compounds of Ti or later groups' metals by up to 0.8. Quantum ESPRESSO gives the crystal's orbitals and size corrections, and QMCPACK its energy. The free atoms are QMCPACK's on PySCF's orbitals, or PySCF's alone for H, Li, Be, Na and Mg. Our own scripts extrapolate the energies.", "caveats": ["In our tests, compounds of Cu, Ag and Au were bound too weakly, by up to 0.6 eV for each such atom, so the cohesive energy of Ag₂SO₄ may be up to 0.17 eV per atom too low, beyond its error.", "The error is that of the walks' statistics and of the extrapolation from two supercells to an endless crystal, with an allowance for the fixed nodes and the pseudopotentials. That allowance, 0.06 eV per atom, mostly cancels between two forms of one formula. But a run scatters by about 0.02, or about its statistical error where that is larger, and such scatter doesn't cancel."]}, "notes": ["QMCPACK calculated the energy by diffusion Monte Carlo, with the nodes of LDA's orbitals, for the structure that r²SCAN relaxed, and moved no atom.", "The error is that of the walks' statistics and of the extrapolation from two supercells to an endless crystal, with an allowance for the fixed nodes and the pseudopotentials. That allowance, 0.06 eV per atom, mostly cancels between two forms of one formula. But a run scatters by about 0.02, or about its statistical error where that is larger, and such scatter doesn't cancel. The statistical error is a chosen aim, which longer walks would lower."], "caution": "Some of these results are doubtful; see the notes after them.", "values": {"cohesive_energy_by_diffusion_Monte_Carlo_in_eV_per_atom": 3.78, "correction_by_diffusion_Monte_Carlo_to_the_cohesive_energy_in_eV_per_atom": null}, "structure": {"origin_choice": 2, "cell": {"a": 5.573, "b": 10.963, "c": 12.541}, "sites": [["Ag", "16f", 0.125, 0.4263, 0.125], ["S", "8a", 0.125, 0.125, 0.125], ["O", "32h", 0.0267, 0.2955, 0.4436]], "relaxed_in": "r²SCAN", "starting_structure": "a measured one from the Crystallography Open Database"}, "notes_on_the_results": {"notes": ["Cohesive energy by diffusion Monte Carlo: 3.78 ± 0.09 eV per atom, from free atoms with the same pseudopotentials, without zero-point motion.", "r²SCAN itself gives 3.85 eV per atom. The difference, −0.07, doesn't count as a correction, since this set-up may have a larger error for such a compound.", "The walks were in supercells of 14 and 42 atoms at a time step of 0.025 Ha⁻¹, and in the smaller at 0.05 too. Their cohesive energies were first corrected in LDA, by −0.060 and +0.000 eV per atom for their k-points, and by −0.558 and −0.186 for their size, after Kwee, Zhang and Krakauer (2008). The extrapolation to an endless crystal then changes the larger's by +0.043, and that to no time step by −0.046. The walks' statistics alone give an error of 0.035. In our tests, compounds of Cu, Ag and Au were bound too weakly, by up to 0.6 eV for each such atom, so the cohesive energy of Ag₂SO₄ may be up to 0.17 eV per atom too low, beyond its error."], "on_the_method": {"uncertainty_of_the_calculation": {"cohesive energy": "0.09 eV per atom"}}}, "run_times": {"this_calculation": ["Quantum ESPRESSO, LDA ground states without and with the KZK finite-size correction (14 atoms, 4×4×4 k-mesh, 520 Ry cutoff): 18 min on 32 vCPUs (AMD EPYC)."]}}